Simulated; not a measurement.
{"formula": "K2FeVS4", "space_group": "Fddd", "property": "refractive index and optical absorption", "method": {"name": "r²SCAN+rVV10 by independent particles, moved to HSE06's gap, without excitons, local fields, phonons or spin–orbit coupling", "program": "dft", "known_error": "We have no test on magnets, and in our tests on 54 other crystals with direct gaps over 1.2 eV, it missed the refractive index measured below the gap by 3% on average."}, "notes": ["HSE06 can open a false gap in a magnetic chalcogenide, pnictide or intermetallic compound of V, Cr, Fe, Co or Ni that is really a metal, or make a real gap far too wide: in one of our tests three times the measured one.", "The onsets share the error of HSE06's gap. In our tests on 44 magnetic insulators of 3d metals, HSE06 missed the measured gap, mostly an edge of absorption, by 0.7 eV on average, and was usually too wide.", "The remaining notes are on the crystal's structure and ground state.", "r²SCAN's large moments can open a gap in a chalcogenide or pnictide of Fe, Co or Ni that is really a metal, as FeSe is, though a real gap may also be over twice as wide.", "r²SCAN+rVV10 can choose the wrong magnetic order, or give one to a crystal that really has none."], "caution": "Some of these results are doubtful; see the notes after them.", "values": {"refractive_index_at_long_wavelengths": 2.28, "electronic_permittivity": 5.18, "refractive_index_at_589_nm": 2.5, "refractive_index_at_589_nm_by_polarisation": {"along a": 2.96, "along b": 2.28, "along c": 2.2}, "birefringence_at_long_wavelengths": 0.481, "birefringence_at_589_nm": 0.766, "abbe_number": null, "onset_of_direct_absorption_at_1_per_μm_eV": 2.58, "onset_above_band_gap_eV": 0.58, "onset_of_direct_absorption_at_10_per_μm_eV": 2.97, "direct_absorption_at_589_nm_per_μm": 0, "efficiency_of_an_ideal_solar_cell_0.5_μm_thick_by_direct_absorption_percent": 8.3}, "structure": {"origin_choice": 2, "cell": {"a": 5.418, "b": 12.761, "c": 22.595}, "sites": [["K", "16g", 0.125, 0.125, 0.4471], ["Fe", "8a", 0.125, 0.125, 0.125], ["V", "8b", 0.125, 0.125, 0.625], ["S", "32h", 0.1141, 0.2756, 0.9297]], "relaxed_in": "r²SCAN+rVV10", "starting_structure": "a guess, made by putting other elements into a structure that a learned potential had relaxed, and scaling its cell"}, "ground_state": {"method": "r²SCAN+rVV10", "program": "dft", "energy_above_hull_meV_per_atom": 0, "magnetic_order": "antiferromagnetic"}, "notes_on_the_results": {"notes": ["Every transition is moved up by 1.13 eV, which makes the least direct gap 2.12 eV, as in HSE06. The band gap in HSE06 is 2.01 eV, and without phonons nothing is absorbed between the two.", "The transition across r²SCAN+rVV10's least direct gap is forbidden or nearly so: its Kane energy 2|p|²/m is under 0.01 eV. The first transition at that point whose mean Kane energy is 1 eV or more lies 1.27 eV higher.", "Direct absorption that is under 1 per μm, but can still matter in a thick piece, begins at the least direct gap of 2.12 eV.", "Some polarisation reaches 1 per μm at 2.12 eV, but from 2.18 to 2.55 eV none does, and only at 2.95 eV do they all. By axis, it is first reached at 2.12 eV along a, 2.79 eV along b and 2.78 eV along c. In between, the strongest absorption falls back to 0.03 per μm, at 2.28 eV.", "Up to 9 eV, the mean ε₂, smoothed by 0.1 eV, has peaks of 7.9 at 3.3 eV, 5.3 at 4.1 eV, 5.3 at 5.0 eV and 4.6 at 6.3 eV.", "The mean index rises by 0.2558 from 656 to 486 nm, for an Abbe number of 5.9, which doesn't count, since the crystal absorbs at or near those wavelengths.", "Sunlight (AM1.5G) offers 14.4 mA/cm² above the band gap of 2.01 eV, of which a film 500 nm thick on a mirror, with no reflection at its front, absorbs 5.3 by direct transitions. With only the radiative loss of a perfect absorber with that gap, a film's efficiency would be 8.3%. That is as uncertain as the absorption near the edge.", "The shift exceeds the gap that it corrects, so the strength of the absorption near the edge is uncertain. Where that absorption is strong, the index is uncertain too, even at long wavelengths. In a magnet one shift for all transitions is crude, and those within an ion's own shell, which colour many such crystals, are missing.", "The order of its spins splits polarisations that the given structure makes alike, so the spread of the onsets is unsure, and the birefringence may owe something to that order.", "A weaker band lies below the main absorption, and the onset at 1 per μm may be either's."]}, "run_times": {"this_property": ["HSE06 single point with band energies (32 atoms, 10 k-points, bands at 7 k-points, spin-polarised): 88 s on 32 vCPUs (Intel Xeon).", "r²SCAN+rVV10 single point with independent-particle optics (32 atoms, 80 k-points, 40-point k-mesh for the optics, 325 bands, k·p interpolation between the k-points, spin-polarised): 5.7 min on 16 vCPUs (Intel Xeon).", "r²SCAN+rVV10 single point with independent-particle optics (32 atoms, 80 k-points, 1 k-point for the optics, 87 empty bands, spin-polarised): 3.0 min on 16 vCPUs (Intel Xeon).", "Together these used 3.1 vCPU-hours."]}}